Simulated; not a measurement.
{"formula": "RhSb3", "space_group": "Im-3", "property": "the elastic constants, and the bulk, shear and Young's moduli", "method": {"name": "small strains, starting from the crystal as relaxed in rVV10", "program": "VASP 6.6.1", "run_in": "rVV10", "as_run": ["VASP strained the relaxed crystal, in rVV10."], "in_general": "The cell is strained slightly along each independent direction, its atoms are relaxed, and the elastic constants are read from the stresses, in the ground state's own method and magnetic order. The moduli are Hill's means for a dense polycrystal at 0 K. They say how a perfect crystal gives at first, and nothing of when it yields or breaks. Our DFT code, VASP or ABINIT gives the forces and stresses, and our own scripts fit the constants to them. Outside our DFT code they also relax the atoms, and they correct VASP's stress for its cutoff."}, "notes": ["VASP strained the relaxed crystal, in rVV10."], "values": {"bulk_modulus_in_GPa": 82, "shear_modulus_in_GPa": 48, "Young's_modulus_in_GPa": 121}, "structure": {"cell": {"a": 9.479}, "sites": [["Rh", "8c", 0.25, 0.25, 0.25], ["Sb", "24g", 0, 0.1541, 0.3394]], "relaxed_in": "rVV10", "starting_structure": "a measured one from the Crystallography Open Database"}, "notes_on_the_results": {"notes": ["Elastic constants in GPa (atoms relaxed under strains of about 2%): C₁₁ = 160, C₁₂ = 43.1, C₄₄ = 42.4.", "A polycrystal, by Hill's mean: bulk modulus 81.9 GPa, shear modulus 48.1 GPa, Young's modulus 121 GPa, Poisson's ratio 0.25."]}, "run_times": {"this_calculation": ["The learned potential PET-OMat, finite-difference Hessian to precondition DFT's relaxation, 2 runs (16 atoms): 10 s each on 4 vCPUs (AMD EPYC).", "VASP, rVV10 relaxation in a fixed cell for the elastic constants, 2 runs (16 atoms, 7×7×7 k-mesh): 38 min (3 steps) and 40 min (4 steps) on 32 vCPUs.", "Together these used 42 vCPU-hours."]}}